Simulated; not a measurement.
{"formula": "NbRuRhPt", "space_group": "Pmmm", "property": "electric field gradients and quadrupole couplings", "method": {"name": "r²SCAN", "program": "dft", "known_error": "These runs use's own PAW data, which differ from the ground state's."}, "notes": ["The gradients are for atoms at rest. Vzz is the tensor's principal value of largest size. A coupling is the size of eQVzz/h, for the isotope's tabulated quadrupole moment Q (Stone, IAEA, INDC(NDS)-0833, 2021).", "Spin–orbit coupling is left out, which can move the gradients at and beside Pt. In our tests it moved some heavy elements' by next to nothing, and Bi's in Bi₂Se₃ by over half.", "We haven't compared a gradient at Pt with measurement, so the known error doesn't cover it."], "caution": "Some of these results are doubtful; see the notes after them.", "values": {"sites": {"Nb": {"Vzz_1e21_V_per_m2": -0.55, "asymmetry": 0.32, "isotope": "93Nb", "quadrupole_coupling_size_MHz": 4.24, "highest_NQR_line_MHz": 0.702}, "Ru": {"Vzz_1e21_V_per_m2": -3.69, "asymmetry": 0.04, "isotope": "101Ru", "quadrupole_coupling_size_MHz": 41.1, "highest_NQR_line_MHz": 12.3}, "Rh": {"Vzz_1e21_V_per_m2": 2.35, "asymmetry": 0.49}, "Pt": {"Vzz_1e21_V_per_m2": 4.52, "asymmetry": 0.08, "Vzz_axis": "along b"}}}, "structure": {"cell": {"a": 3.815, "b": 3.884, "c": 3.986}, "sites": [["Nb", "1a", 0, 0, 0], ["Ru", "1f", 0.5, 0.5, 0], ["Rh", "1d", 0.5, 0, 0.5], ["Pt", "1g", 0, 0.5, 0.5]], "relaxed_in": "r²SCAN", "starting_structure": "a calculated one from the Alexandria database"}, "ground_state": {"method": "r²SCAN", "program": "dft", "energy_above_hull_meV_per_atom": 0, "magnetic_order": "none"}, "notes_on_the_results": {"notes": ["By Löwdin's projections in the DFT code, Pt's d orbitals hold 8.79 electrons, and dxy + dx²−y² − (dxz + dyz)/2 − dz² is 0.00, with z along the axis of Vzz. These counts move charge from anions to cations, so they compare only between sites with like neighbours, and to about 0.03 electron. A positive imbalance makes Vzz more positive, but uneven p orbitals, which aren't counted, often outweigh it.", "The gradient at Pt is what is left of large parts that cancel.", "At Nb, Ru and Rh, a coarser mesh of k-points may change the gradient by up to a quarter, or by 0.04 × 10²¹ V/m² where it is small."]}, "run_times": {"this_property": ["r²SCAN single point with electric field gradients (4 atoms, 16,758 k-points): 3.7 min on 4 vCPUs (Intel Xeon).", "r²SCAN single point with electric field gradients on a coarser k-mesh as a check (4 atoms, 6,656 k-points): 2.9 min on 4 vCPUs (Intel Xeon).", "r²SCAN single point (4 atoms, 3,456 k-points): 36 s on 4 vCPUs (AMD EPYC).", "Together these used 29 vCPU-minutes."]}}